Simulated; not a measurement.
{"formula": "LiYCoF6", "space_group": "P4_2nm", "property": "electric field gradients and quadrupole couplings", "method": {"name": "r²SCAN+U (U = 2.3 eV on Co)", "program": "dft", "known_error": "In our tests on 74 crystals, none a known magnet or with a U, 83 quadrupole couplings lay typically 10% from the measured ones, but small ones can be far off, and in four salts with nearly degenerate d orbitals Fe's Mössbauer splittings were mostly 1.6 to 3 times too large."}, "notes": ["The gradients are for atoms at rest. Vzz is the tensor's principal value of largest size. A coupling is the size of eQVzz/h, for the isotope's tabulated quadrupole moment Q (Stone, IAEA, INDC(NDS)-0833, 2021). A site's number counts its element's sites in the structure's order.", "The gradients are those of the magnetic state, whose order, uneven filling of the orbitals or slight distortion can give a site a gradient or an asymmetry that the structure's symmetry forbids. Where it makes a site's atoms differ, the largest is given. An NQR line leaves out the hyperfine field of that order, which would split it.", "The remaining notes are on the crystal's structure and ground state.", "In our tests on five chlorides and bromides, the gap in r²SCAN with a U was up to 1.5 eV too narrow. We have tested no fluoride, whose gap may be several eV too narrow.", "r²SCAN+U can choose the wrong magnetic order, or give one to a crystal that really has none."], "caution": "Some of these results are doubtful; see the notes after them.", "structure": {"cell": {"a": 4.859, "c": 9.687}, "sites": [["Li", "2a", 0, 0, 0], ["Y", "2a", 0, 0, 0.3365], ["Co", "2a", 0, 0, 0.6695], ["F", "4c", 0.1848, 0.1848, 0.8358], ["F", "4c", 0.2013, 0.2013, 0.5108], ["F", "4c", 0.2052, 0.2052, 0.165]], "relaxed_in": "r²SCAN+U (U = 2.3 eV on Co)", "starting_structure": "a calculated one from the Alexandria database"}, "values": {"sites": {"Li": {"Vzz_1e21_V_per_m2": -0.049, "asymmetry": 0.09, "isotope": "7Li", "quadrupole_coupling_size_MHz": 0.048, "highest_NQR_line_MHz": 0.024}, "Y": {"Vzz_1e21_V_per_m2": 6.48, "asymmetry": 0.59}, "Co": {"Vzz_1e21_V_per_m2": -9.82, "asymmetry": 0.13, "Vzz_axis": "along c", "isotope": "59Co", "quadrupole_coupling_size_MHz": 99.8, "highest_NQR_line_MHz": 21.3}, "F1": {"Vzz_1e21_V_per_m2": 4.17, "asymmetry": 0.47}, "F2": {"Vzz_1e21_V_per_m2": 4.81, "asymmetry": 0.83}, "F3": {"Vzz_1e21_V_per_m2": 5.25, "asymmetry": 0.44}}}, "ground_state": {"method": "r²SCAN+U", "program": "dft", "energy_above_hull_meV_per_atom": 82, "magnetic_order": "ferromagnetic", "kind_of_order_is_decided_in_this_method": false}, "notes_on_the_results": {"notes": ["By Löwdin's projections, Co's d orbitals hold 7.18 electrons, and dxy + dx²−y² − (dxz + dyz)/2 − dz² is −0.34, with z along the axis of Vzz. These counts move charge from anions to cations, so they compare only between sites with like neighbours, and to about 0.03 electron. A positive imbalance makes Vzz more positive, but uneven p orbitals, which aren't counted, often outweigh it.", "Where the asymmetry is near 1, Vzz's sign and axis say little.", "The remaining notes are on the crystal's structure and ground state.", "The magnetic order is undecided, since the lowest states are too close to rank with confidence.", "The electrons with a U may settle in several states, and this is the lowest that a search found in this cell."]}, "run_times": {"this_property": ["r²SCAN+U single point with electric field gradients (18 atoms, 192 k-points, spin-polarised): 29 s on 16 vCPUs (Intel Xeon).", "r²SCAN+U single point (18 atoms, 192 k-points, spin-polarised): 37 s on 16 vCPUs (Intel Xeon).", "Together these used 18 vCPU-minutes."]}}